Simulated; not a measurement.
{"formula": "BaSr2GaO4F", "space_group": "I4/mcm", "property": "point defect", "of": {"defect": "O vacancy"}, "method": {"name": "DD-RSH-CAM supercell at one k-point, with the atoms held where r²SCAN left them after a search in PBEsol, and corrected for its size", "program": "VASP 6.6.1, with our DFT code for the band gap and the permittivities, and pydefect 0.10.1 for the correction", "known_error": "Seven anion vacancies' levels were 0.2 eV from measured ones on average."}, "notes": ["Charges from +2 to 0 were calculated, in a supercell of 72 atoms whose images lie 9.8 Å apart. There, at one mean-value k-point, away from Γ, VASP relaxed five defect structures with PBEsol, and then, with r²SCAN, the best at each charge that the defect held. A relaxation stops, often at its first step in the second functional, once it is predicted to gain under 4 meV more in the first or 8 meV in the second, and that gain is counted. One that runs out of steps may have up to 50 meV left. The size correction (after Kumagai and Oba) uses a static permittivity of 13.5 to 14.7 by axis.", "In our tests on nine oxides of Zn, Cd or main-group metals, DD-RSH-CAM's gap was always wider than the measured one, by 0.7 eV on average. So this gap may be too wide, and levels may lie nearer one edge or both than is given.", "The remaining notes are on the crystal's structure and ground state.", "The gap in r²SCAN is typically 20 to 30% too narrow, by our tests."], "caution": "Some of these results are doubtful; see the notes after them.", "structure": {"cell": {"a": 6.904, "c": 11.427}, "sites": [["Ba", "4a", 0, 0, 0.25], ["Sr", "8h", 0.1676, 0.6676, 0], ["Ga", "4b", 0, 0.5, 0.25], ["O", "16l", 0.1432, 0.6432, 0.3577], ["F", "4c", 0, 0, 0]], "relaxed_in": "r²SCAN", "starting_structure": "a calculated one from the Materials Cloud three-dimensional crystals database, as copied in the data set Massive Atomic Diversity"}, "values": {"host_band_gap_eV": 7.43, "stable_charges": [2, 1, 0], "further_charges_may_be_stable": true, "transition_levels": [{"charges": "+2/+1", "above_valence_band_eV": 3.61, "below_conduction_band_eV": 3.81}, {"charges": "+1/0", "above_valence_band_eV": 4.08, "below_conduction_band_eV": 3.35}]}, "ground_state": {"method": "r²SCAN", "program": "our DFT code", "energy_above_hull_meV_per_atom": 0, "magnetic_order": "none"}, "notes_on_the_results": {"notes": ["VASP then ran DD-RSH-CAM on three of the defect's structures and on the perfect cell, with the atoms held. Those are the states that were stable in r²SCAN or might become so, and the hybrid hasn't tested any other charge. The valence-band top is the perfect cell's highest level, moved by r²SCAN's step from its k-point to the true top, and the gap of 7.4 eV is DD-RSH-CAM's by our DFT code. DD-RSH-CAM's share of exact exchange falls from 100% at short range to 29% at long range, which is the inverse of the crystal's electronic permittivity, and is half way between at 0.3 Å.", "As the Fermi level rises through the gap, the defect's charge goes from +2 to +1, then 0. (+2/+1) lies 3.61 eV above the valence-band top and 3.81 eV below the conduction-band bottom. (+1/0) lies 4.08 eV above the valence-band top and 3.35 eV below the conduction-band bottom. No negative state was found to be stable in the gap.", "Counting from the valence-band top, the study from r²SCAN's energies, in HSE06's gap of 5.7 eV, has (+2/+1) at 2.29 eV; (+1/0) at 2.79 eV. That puts (+2/+1) 3.44 eV and (+1/0) 2.94 eV below HSE06's conduction-band bottom.", "At a charge of +2, its nearest Ga (at first 1.86 Å away) moves about 0.35 Å outwards. At a charge of +1, with one unpaired electron and 57% of the atoms' spin on one Ga and one O, its nearest Ga (at first 1.86 Å away) moves by under 0.05 Å on average. At a charge of 0, its nearest Ga (at first 1.86 Å away) moves about 0.25 Å inwards.", "At a charge of +1, DD-RSH-CAM leaves a force of 0.7 eV/Å, net of any in the perfect cell, on an atom, so that state might gain up to some tenths of an eV by relaxing.", "No run was made at a negative charge, since the search stops where PBEsol shows no level of the defect's own for more electrons, so such a state isn't ruled out."]}, "run_times": {"this_property": ["Our DFT code, r²SCAN DFPT permittivity and Born charges with their ground state (18 atoms, 32 k-points, further k-points of its own for the field's response): 11 s on 16 vCPUs (AMD EPYC).", "Our DFT code, RPA@r²SCAN dielectric matrix at one q-point with its ground state (18 atoms, 4 k-points, 1,136 empty bands, 150 eV screening cutoff): 35 s on 16 vCPUs (AMD EPYC).", "Our DFT code, DD-RSH-CAM single point (18 atoms, 3×3×3 k-mesh): 36 s on 16 vCPUs (AMD EPYC).", "Our DFT code, DD-RSH-CAM's screened stand-in single point with band energies (18 atoms, 3×3×3 k-mesh, bands at 1 k-point): 44 s on 16 vCPUs (AMD EPYC).", "Our DFT code, r²SCAN single point (18 atoms, 32 k-points): 5 s on 4 vCPUs (Intel Xeon 6975P-C).", "Our DFT code, HSE06 single point with band energies (18 atoms, 3×3×3 k-mesh, bands at 1 k-point): 40 s on 16 vCPUs (AMD EPYC).", "Our DFT code, r²SCAN single point with band energies (18 atoms, 75 k-points, bands at 4 k-points): 12 s on 4 vCPUs (AMD EPYC).", "Our DFT code, r²SCAN DFPT Γ-point phonons, permittivity and Born charges with their ground state (18 atoms, 32 k-points, further k-points of its own for the field's response): 28 s on 16 vCPUs (AMD EPYC).", "pydefect, finite-size charge corrections, 8 runs: 2 to 4 s each on 4 vCPUs, summing to 23 s.", "Its runs, timed or not, include those on the perfect crystal, and the semilocal search for the defect's structures."]}}